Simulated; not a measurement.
{"formula": "Sc2Zr2O7", "space_group": "C2/m", "property": "elastic stiffness", "method": {"name": "r²SCAN, from the stresses under small strains with the atoms relaxed, at 0 K", "program": "dft", "known_error": "In our tests of r²SCAN on semiconductors and insulators without moments, the bulk modulus was typically 6% from the measured one (167 crystals), and the shear modulus 4%, mostly too high (57)."}, "notes": ["The remaining notes are on the crystal's structure and ground state.", "The gap in r²SCAN is typically 20 to 30% too narrow, by our tests."], "caution": "Some of these results are doubtful; see the notes after them.", "values": {"bulk_modulus_GPa": null, "shear_modulus_GPa": null, "young_modulus_GPa": null, "poisson_ratio": null, "elastically_stable": null, "elastic_constants_GPa": null, "density_g_per_cm3": 3.96}, "structure": {"cell": {"a": 6.707, "b": 8.922, "c": 5.479, "beta": 100.57}, "sites": [["Sc", "4g", 0, 0.3113, 0], ["Zr", "4i", 0.2578, 0, 0.3969], ["O", "2c", 0, 0, 0.5], ["O", "4i", 0.4442, 0, 0.7438], ["O", "8j", 0.2284, 0.1846, 0.1953]], "relaxed_in": "r²SCAN", "starting_structure": "a calculated one from the Alexandria database"}, "ground_state": {"method": "r²SCAN", "program": "dft", "energy_above_hull_meV_per_atom": 178, "magnetic_order": "none"}, "notes_on_the_results": {"notes": ["A strain of about 1% moves atoms by up to 0.27 Å, too far for the stresses to be taken as linear in it, so there are no reliable elastic constants. The crystal is very soft along that motion, or unstable. Atoms of the site O3, counting that element's sites in the structure's order, move furthest, one of them roughly along [01−1], under the strain ε₂ = −1%, ε₄ = +1.5% (x along a and y in the plane of a and b).", "A linear fit to the stresses all the same gives, in GPa, C₁₁ = 278, C₁₂ = 103, C₁₃ = 99.4, C₂₂ = 67.2, C₂₃ = 47.2, C₃₃ = 198, C₄₄ = −81.2, C₅₅ = 45.6, C₆₆ = 30.2, C₁₅ = −5.2, C₂₅ = 24.2, C₃₅ = 1.3, C₄₆ = 53.8 (atoms relaxed under strains of about 1%, x along a and y in the plane of a and b). By those the crystal would be mechanically unstable, but such a fit can't show that it is. These numbers may be far off, and don't count as results."]}, "run_times": {"this_property": ["r²SCAN relaxation in a fixed cell for the elastic constants, 8 runs (11 atoms, 120 k-points): from 8 s (5 steps) to 19 s (8 steps) on 16 vCPUs (AMD EPYC), summing to 98 s."]}}